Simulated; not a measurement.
{"fragment": "CH3O", "formula": "CH3O", "covered_by": "Cl*, 8 in the cell, or 7.8 a nm²", "face": "Ir(111)", "about": "Part of a network of reactions for the thermal atomic layer deposition of Ir on itself. The slab was cut from the crystal at rev-vdW-DF2's lattice (a = 3.859 Å), and is 11.1 Å thick, with its lowest 67% of atoms held. In rev-vdW-DF2's tests of this slab with Cl, CO and an adatom, a finer k-mesh than the energies' moved an energy of adsorption by up to 0.02 eV (1.0%), a wider cell (where the site was the same) by 0.05 eV (2.3%), and more held layers by 0.06 eV (2.9%), where the percentages are of those energies' mean size.", "method": "Plane-wave PAW DFT in our DFT code. rev-vdW-DF2 made the structures and vibrations, from starts that learned potentials proposed, and r²SCAN+rVV10, optB88-vdW and RPBE are single points on those structures. optB88-vdW is close kin to rev-vdW-DF2, so their agreement shows little. RPBE has no dispersion, so it binds large fragments too weakly, to the slab and to each other. A star marks what is adsorbed. Energies are electronic, with no zero-point energy unless they say so. PET-MAD ran with D3 dispersion. The slab is Ir96, with its lowest 64 atoms held, in a cell of 1.03 nm² by 27.5 Å, with a dipole correction. Its k-mesh is 2×2 shifted for structures and 3×3 shifted for energies, which are extrapolated from a Gaussian smearing of 0.2 eV. Each energy had a search for lower electronic states. rev-vdW-DF2's also tested for a magnet, and the other methods have spin only where it found one. In a bond or a structure the slab's atoms are marked (s) and the layer's (l), and z is from the slab's highest atom under the layer alone. Atoms count as bonded within 1.22 times the sum of their covalent radii plus 0.1 Å, and hollows of different stacking aren't told apart. Wavenumbers are with the slab held still, so by the reduced mass the stretch of a bond to one of its atoms is too low, by up to about half where that atom is much the lighter. The layer is held still too, so the stretch of a heavy atom's bond to one of its light atoms can be several times too low. The layer's copies are spectators, and whatever the equation names is added to them. Every structure has that same count, which stay whole on the slab but are arranged anew, and its energy is taken against the layer alone, as its own search arranged it, which needn't be the lowest way. What is added can squeeze the spectators into the rest of a small cell, which can cost more than on a wide face at this coverage. Only a metal atom that is added, bare or in a complex, may bond to spectators, and not if one of its ligands is their like. Any other bond to one counts as another species, and so as another step. Whether such a layer would form, or last at a process's temperature, isn't tested here.", "the_layer_alone_in_rev-vdW-DF2": {"copies_by_their_bonds": {"Cl to 1 Ir": 4, "Cl to 3 Ir": 4}}, "known_errors": ["Against 9 binding energies of H, O and small molecules on Ru, Rh and Ir, derived from measurements, the mean absolute error was 0.33 eV (29% of the mean size) in rev-vdW-DF2, 0.49 (43%) in r²SCAN+rVV10, 0.33 (29%) in optB88-vdW and 0.29 (25%) in RPBE. In rev-vdW-DF2, all of them were too strong. RPBE's error is mostly that of NH₃ and two alkanes, which it binds too weakly or not at all. In rev-vdW-DF2, 7 differences between them of over 0.2 eV (0.61 on average) were 25% off, and 100% had the right sign. So rev-vdW-DF2 missed our pass mark (0.2 eV and 25%, with differences under 50% off and 85% right in sign). Trends between faces are barely tested. No measured case had a halogen, a precursor or a large ligand, or was on Mo or a compound.", "That check is of clean faces. Among spectators only two values were checked, water's binding among O on Ru and CO's barrier to burning among O on Rh (with 0.44 of a layer, against the measured 0.5), and the mean absolute error was 0.18 eV (20% of the mean size) in rev-vdW-DF2, 0.33 (37%) in r²SCAN+rVV10, 0.18 (21%) in optB88-vdW and 0.27 (30%) in RPBE. These are too few for a pass.", "A lower arrangement may exist. A fragment that is no step's reactant has seldom had such a start.", "Of 161 random states and tops on covered faces, a search twice as long from another seed found one lower by over 0.1 eV for 29 (18%), by 1.12 eV at most, and only a higher one for 25. It found one for 1 of the 2 that had none.", "In 14 random cases with no spin in the narrower cells, VASP's r²SCAN+rVV10 gave the saddles' heights over their two ends within 0.008 eV of this program's on average (1.0% of their mean size), and 0.04 eV at worst."], "search": "The learned potential PET-MAD relaxed 56 starts, and then 32 changes to the lowest. Some were set aside, as it bonded to a spectator (4 starts); it broke up (2 starts). Another learned potential relaxed the lowest again. DFT relaxed 5 of the proposed structures.", "reaction": "CH4(g) + H2O(g) → CH3O* + 1.5 H2(g)", "its_energy_eV": {"covered": {"rev-vdW-DF2": 1.75, "r²SCAN+rVV10": 1.83, "optB88-vdW": 1.57, "RPBE": 2.79, "range": "1.22 eV, 61% of their mean size (0.26 eV without RPBE)", "signs": "agree"}, "clean": {"rev-vdW-DF2": 1.13, "r²SCAN+rVV10": 1.09, "optB88-vdW": 1.07, "RPBE": 1.99}}, "rise_from_the_clean_face_eV": {"rev-vdW-DF2": 0.62, "r²SCAN+rVV10": 0.74, "optB88-vdW": 0.5, "RPBE": 0.8, "range": "0.30 eV, 45% of their mean size (0.24 eV without RPBE)", "signs": "agree"}, "in_rev-vdW-DF2": {"bonded": "O to 3 Ir", "bonded_on_the_clean_face": "O to 3 Ir", "bonds_to_the_slab_Å": {"O5–Ir(s)": [2.14, 2.19, 2.29]}, "own_bonds_Å": {"C1–H2": 1.1, "C1–H3": 1.1, "C1–H4": 1.1, "C1–O5": 1.44}, "bader_charge_e": -0.35, "bader_charges_e": {"C1": 0.43, "H2": 0.06, "H3": 0.06, "H4": 0.06, "O5": -0.96}, "work_function_eV": {"the_layer_alone": 6.01, "with_it": 5.72}, "wavenumbers_cm-1": "102 119 144 269 309 343 935 1109 1115 1392 1407 1412 2933 3022 3029", "to_the_nearest_spectators_Å": ["H2–Cl(l) 2.84", "H4–Cl(l) 2.93", "H4–Cl(l) 2.95"], "structure_Å": "C1 0.00 0.00 2.87; H2 0.73 -0.73 3.25; H3 -1.00 -0.20 3.27; H4 0.32 1.02 3.12; O5 -0.06 -0.13 1.44; Ir(s) -0.08 -1.78 -0.15; Ir(s) -1.45 0.56 -0.11; Ir(s) 1.27 0.58 -0.08; Cl(l) 1.93 -2.98 2.00; Cl(l) -1.49 3.02 1.99; Cl(l) 2.23 3.11 2.29"}, "run_times": ["a search for a fragment's layers with the learned potential PET-MAD (112 atoms): 2,053 s on 16 vCPUs (AMD EPYC).", "anneals by molecular dynamics, and relaxations with a learned potential, and not DFT (104 atoms): 101 s on one shared H100.", "relaxations with a learned potential, and not DFT, 2 runs (104 to 109 atoms): 1 s each on one shared H100.", "rev-vdW-DF2 relaxation of a slab in our DFT code, 10 runs (104 to 109 atoms): 65 to 286 s each on 16 vCPUs (AMD EPYC, Intel Xeon).", "rev-vdW-DF2 single point on a slab in our DFT code, with a search for lower electronic states, 4 runs (104 to 109 atoms): 75 to 699 s each on 16 vCPUs (AMD EPYC).", "a search for a fragment's poses with the learned potential PET-MAD (101 atoms): 302 s on 16 vCPUs (AMD EPYC).", "a search for a fragment's poses among spectators with the learned potential PET-MAD (109 atoms): 363 s on 16 vCPUs (AMD EPYC).", "r²SCAN+rVV10 single point on a slab in our DFT code, with a search for lower electronic states, 2 runs (104 to 109 atoms): 242 to 397 s each on 16 vCPUs (AMD EPYC).", "optB88-vdW single point on a slab in our DFT code, with a search for lower electronic states, 2 runs (104 to 109 atoms): 56 to 113 s each on 16 vCPUs (AMD EPYC).", "RPBE single point on a slab in our DFT code, with a search for lower electronic states, 2 runs (104 to 109 atoms): 60 to 110 s each on 16 vCPUs (AMD EPYC).", "rev-vdW-DF2 force constants of an adsorbate by finite differences in our DFT code (109 atoms): 871 s on 16 vCPUs (AMD EPYC)."]}